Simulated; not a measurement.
{"step": "CH3O* → HCHO* + H*", "face": "MnP-type RhSi(011)", "about": "Part of a network of reactions for the thermal atomic layer deposition of RhSi on itself. The slab was cut from the crystal at rev-vdW-DF2's lattice (a = 5.570, b = 3.107, c = 6.393 Å), and is 7.0 Å thick, with its lowest 50% of atoms held and Si outermost. In rev-vdW-DF2 it had the lowest surface energy of 38 endings of 9 low-index faces that aren't polar, each in its smallest cell, at chemical potentials midway between those of the film's equilibria with its two neighbouring solids. In rev-vdW-DF2's tests of this slab with Cl, CO and an adatom, a finer k-mesh than the energies' moved an energy of adsorption by up to 0.02 eV (1.2%), and more held layers by 0.05 eV (3.8%), where the percentages are of those energies' mean size. The film is taken to be this form of the crystal, though it may grow in another, or be amorphous.", "method": "Plane-wave PAW DFT in our DFT code. rev-vdW-DF2 made the structures and vibrations, from starts that learned potentials proposed, and r²SCAN+rVV10, optB88-vdW and RPBE are single points on those structures. optB88-vdW is close kin to rev-vdW-DF2, so their agreement shows little, and RPBE has no dispersion, so it binds large fragments too weakly. A star marks what is adsorbed. Each fragment is alone in its cell on a clean face, where a film that grows is crowded and rough. Energies are electronic, with no zero-point energy unless they say so. The slab is Rh48Si48, with its lowest 48 atoms held, in a cell of 1.58 nm² by 25 Å, with a dipole correction. Its k-mesh is 2×2 shifted for structures and 2×2 shifted for energies, which are extrapolated from a Gaussian smearing of 0.2 eV. Each energy had a search for lower electronic states. rev-vdW-DF2's also tested for a magnet, and the other methods have spin only where it found one. Wavenumbers are with the slab held still, so by the reduced mass the stretch of a bond to one of its atoms is too low, by up to about half where that atom is much the lighter. Reactants and products are each at their lowest found, and apart, from runs that aren't among those timed here. Atoms count as bonded within 1.22 times the sum of their covalent radii plus 0.1 Å, and hollows of different stacking aren't told apart.", "search": "The learned potential PET-MAD began 18 scans and 40 guesses with the bonds half made, and refined the lowest, which it also tried at 24 other places. Another learned potential climbed from 32 copies of the lowest tops. DFT tried 2 of the lowest paths, and a lower one may exist. Moves between sites and conformers are taken to be faster than the step. One calculator jumped between all these structures, which is the likely cause of any warning on its trajectory's energy.", "known_errors": ["Against 15 barriers of small molecules on Ru, Rh, Ir and NiAl, derived from measurements (three are those of functionals that match molecular beams, one of them RPBE), the mean absolute error was 0.41 eV (46% of the mean size) in rev-vdW-DF2, 0.50 (55%) in r²SCAN+rVV10, 0.35 (39%) in optB88-vdW and 0.16 (18%) in RPBE. On average rev-vdW-DF2 put the 7 from the gas 0.56 eV (77%) too low, the 5 splittings on the surface 0.29 eV (31%) too low and the 3 recombinations 0.28 eV (22%) too high. In rev-vdW-DF2, 29 differences between them of over 0.2 eV (0.87 on average) were 58% off, and 86% had the right sign. So rev-vdW-DF2 missed our pass mark (0.2 eV and 25%, with differences under 50% off and 85% right in sign). RPBE met it. Trends between faces are barely tested. No measured case had a halogen, a precursor or a large ligand, or was on Mo or a silicide.", "A random 162 steps were searched again on PET-MAD alone, about three times as hard and from another seed. In rev-vdW-DF2 its top was over 0.1 eV lower (about 14% of a typical barrier) in 24, and that much higher in 11. Only 10 of the lower ones were converged saddles that lead to the products, and those were at most 0.5 eV lower.", "As a test of the program alone, VASP made r²SCAN+rVV10 single points on the same structures for 1099 steps of smaller fragments without spin. Its barriers differed from our DFT code's by a mean 0.004 eV (0.6% of their mean size), and by at most 0.03."], "outcome": "The top is a saddle that was converged on DFT's forces, with a negative curvature along its mode. DFT relaxations from its two sides gave the structures before and after it. Those could stop at 0.05 eV/Å, so either may be a shelf and no true minimum.", "top_above_the_reactants_eV": {"rev-vdW-DF2": 1.21, "r²SCAN+rVV10": 1.27, "optB88-vdW": 1.35, "RPBE": 1.45, "range": "0.24 eV, 18% of their mean size (0.14 eV without RPBE)"}, "reaction_energy_eV": {"rev-vdW-DF2": 0.6, "r²SCAN+rVV10": 0.57, "optB88-vdW": 0.64, "RPBE": 0.81, "range": "0.24 eV, 37% of their mean size (0.07 eV without RPBE)", "signs": "agree"}, "rates": {"about": "By transition-state theory, at kT/h over the highest in free energy of the top and the two sides, with no tunnelling, diffusion or count of equivalent paths. Where two fragments meet, a constant is per site, and is to be multiplied by both coverages. The adsorbate's atoms vibrate harmonically on a rigid slab, with imaginary modes and those under 50 cm⁻¹ raised to that, which understates the entropy of what is loosely bound.", "°C": [200, 300, 400], "forward": {"rev-vdW-DF2_zero_point_change_to_the_top_eV": -0.17, "rev-vdW-DF2_prefactor_over_the_top_at_300_°C_per_s": "3.5e+11", "log10_rate_constant_per_s": {"rev-vdW-DF2": [0.4, 2.4, 3.8], "r²SCAN+rVV10": [-0.2, 1.9, 3.3], "optB88-vdW": [-1.0, 1.2, 2.8], "RPBE": [-2.2, 0.2, 1.9], "range": [2.6, 2.2, 1.9], "range_without_RPBE": [1.4, 1.2, 1.0]}}, "backward": {"rev-vdW-DF2_zero_point_change_to_the_top_eV": -0.06, "rev-vdW-DF2_prefactor_over_the_top_at_300_°C_per_s": "8.4e+12", "log10_rate_constant_per_s": {"rev-vdW-DF2": [7.0, 8.1, 8.8], "r²SCAN+rVV10": [6.1, 7.3, 8.2], "optB88-vdW": [5.9, 7.2, 8.1], "RPBE": [6.6, 7.7, 8.5], "range": [1.1, 0.9, 0.7], "range_without_RPBE": [1.1, 0.9, 0.7]}}}, "in_rev-vdW-DF2": {"apart": {"CH3O*": "O to 1 Si", "HCHO*": "C to 1 Rh and 1 Si; O to 1 Si", "H*": "H to 1 Si"}, "along_the_path": {"before": {"eV_against_the_top_on_the_structures_mesh": -1.23, "parting_C1–H4_Å": 1.1, "bonded": "O to 1 Si"}, "top": {"eV_against_the_top_on_the_structures_mesh": 0.0, "parting_C1–H4_Å": 1.66, "bonded": "C to 1 Rh; H to 2 Rh; O to 1 Si"}, "after": {"eV_against_the_top_on_the_structures_mesh": -0.21, "parting_C1–H4_Å": 2.28, "bonded": "C to 1 Rh and 1 Si; H to 2 Rh; O to 1 Si"}}, "at_the_top": {"bonds_to_the_slab_Å": {"C1–Rh(s)": [2.36], "H4–Rh(s)": [1.74, 1.95], "O5–Si(s)": [1.7]}, "own_bonds_Å": {"C1–H2": 1.1, "C1–H3": 1.1, "C1–O5": 1.39}, "bader_charge_e": -0.78, "bader_charges_e": {"C1": 0.43, "H2": 0.05, "H3": 0.06, "H4": -0.02, "O5": -1.3}, "work_function_eV": {"clean": 4.84, "with_it": 4.77}, "d_band_centre_of_the_bonded_atoms_when_clean_eV": -2.06, "largest_move_of_a_slab_atom_Å": 0.17, "wavenumbers_cm-1": "764i 147 199 208 399 543 630 720 982 1117 1157 1408 1472 2951 3016", "structure_Å": "C1 0.00 0.00 1.74; H2 -0.95 -0.41 2.10; H3 0.85 -0.42 2.29; H4 0.80 -0.85 0.56; O5 0.06 1.39 1.73; Rh(s) -0.51 -0.47 -0.52; Rh(s) 2.10 -1.46 -0.76; Si(s) -0.33 1.94 0.17"}}, "run_times": ["a search for a fragment's poses with the learned potential PET-MAD (101 atoms): 279 s on 16 vCPUs (AMD EPYC).", "a search for a step's saddles with the learned potential PET-MAD (101 atoms): 870 s on 16 vCPUs (AMD EPYC).", "rev-vdW-DF2 search for a saddle and its ends in our DFT code, with the learned potential PET-MAD choosing the steps (101 atoms): 687 s on 16 vCPUs (AMD EPYC).", "rev-vdW-DF2 relaxation of a slab in our DFT code (96 atoms): 34 s on 16 vCPUs (AMD EPYC).", "rev-vdW-DF2 single point on a slab in our DFT code, with a search for lower electronic states, 3 runs (96 to 101 atoms): 30 to 280 s each on 16 vCPUs (AMD EPYC).", "r²SCAN+rVV10 single point on a slab in our DFT code, with a search for lower electronic states, 2 runs (96 to 101 atoms): 138 to 172 s each on 16 vCPUs (AMD EPYC).", "optB88-vdW single point on a slab in our DFT code, with a search for lower electronic states, 2 runs (96 to 101 atoms): 26 to 43 s each on 16 vCPUs (AMD EPYC).", "RPBE single point on a slab in our DFT code, with a search for lower electronic states, 2 runs (96 to 101 atoms): 19 to 26 s each on 16 vCPUs (AMD EPYC).", "searches for saddles and their ends with a learned potential, and not DFT (101 atoms): 43 s on one shared H100.", "rev-vdW-DF2 force constants of an adsorbate by finite differences in our DFT code (101 atoms): 630 s on 16 vCPUs (AMD EPYC)."]}